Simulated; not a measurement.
{"title": "Dissociative adsorption, on bare Ge(100), with buckled dimers (p(2×2)): BCl₃ dissociates at its bond to Cl", "sort": "dissociative adsorption", "process": "Steps of this sort occur in chemical vapour and atomic layer deposition. These molecules and this surface are one of many combinations that were calculated for comparison, and need not be a working process.", "equation": "BCl₃ → BCl₂* + Cl*", "notation": "A star marks what is bound to the surface.", "surface": "bare Ge(100), with buckled dimers (p(2×2))", "molecules": ["BCl₃, boron trichloride"], "series": [{"series": "on several surfaces: BCl₃ dissociates at its bond to Cl", "what_changes": "the surface", "here": "bare Ge(100), with buckled dimers (p(2×2))"}, {"series": "on bare Ge(100), with buckled dimers (p(2×2)): MCl₃ dissociates at its bond to Cl", "what_changes": "the central atom M", "here": "B"}], "method": {"slab": "The slab was cut from the bulk crystal, with 7 atomic layers and an H-capped back. The lowest 2 layers and their H are held. The cell has r²SCAN+rVV10's own lattice constants. The p(2×2) buckling stands in for the real face's closely related c(4×2). For this record DFT relaxed all but the 32 held atoms of the slab's 72 (Ge₅₆H₁₆), in a periodic cell of 11.31 by 11.31 Å at 90° (1.28 nm²) that is 27.5 Å high.", "dft": "Plane-wave PAW DFT in our DFT code, with a cutoff of 510 eV (around which the plane waves fade out), a 2×2 mesh of k-points shifted from Γ by 0.5 and 0.5 of a step, Gaussian smearing of 0.01 eV and a dipole correction. Each gas is one molecule in a box, at the same cutoff. Structures were converged on r²SCAN+rVV10's own forces, to 0.03 eV/Å unless a doubt says otherwise, by our optimiser, in which a learned potential only chooses the next point. Each energy is then a single point with a search for lower electronic states, magnetic ones included. The values in HSE06-D3(BJ), rev-vdW-DF2 and RPBE are such single points on r²SCAN+rVV10's structures, and not those methods' own minima or saddles. RPBE has no dispersion term, so can put a state that dispersion binds, as it does a large adsorbed molecule, far too high.", "search": "Paths were searched with the potential PET-MAD (PET-MAD-S 1.6, learned from r²SCAN without spin), with D3(BJ) added. From 8 choices of reacting atoms it relaxed 199 poses with the bonds half made, tried to climb from 18 of them to saddles, and drove the bonds from 20 other starts, and found 27 paths, repeats included. The choices were of these sorts: with the molecule's B brought to a Ge atom bonded to three Ge, and its Cl to a Ge atom bonded to three Ge, across the bond between those; with the molecule's B brought to a Ge atom bonded to three Ge, and its Cl to a Ge atom bonded to three Ge. A second learned potential made 139 further searches for saddles and relaxed 200 poses of the adsorbed gas. The path that is given began as the second potential's proposal. 2 of the lowest paths were then tried in DFT. The record gives one that runs downhill from the gas if there is one, and otherwise the lowest, preferring those without side reactions. Each saddle has a negative curvature in DFT, and was followed down on both sides. A lower path, or another reaction altogether, may exist. Any barrier between the gas and the path's start wasn't searched for in DFT.", "zero_point_terms": "They are harmonic, from the vibrations of 11 atoms at and around the reacting bonds, with all the others held. Each is for r²SCAN+rVV10's own states, and needn't suit a method whose value is between others.", "warnings": "The optimiser's points go through the program's interface for dynamics, which can warn of a trajectory's energy whenever the search jumps to an unrelated structure. A real change of electronic state at a given structure shows against its single point, and is then listed as a doubt."}, "known_errors": ["This sort of step missed our check against measurements. Against 2 measured activation energies of water's and methanol's sticking on Si(001), with zero-point terms added, r²SCAN+rVV10 was off by 0.45 eV on average (123% of their mean size), and too low in each. On the same structures the error was 0.27 eV (74%) in HSE06-D3(BJ), 0.33 eV (92%) in rev-vdW-DF2, 0.15 eV (40%) in RPBE. An apparent activation energy of sticking is only a rough measure of the saddle's energy from the gas. No precursor was checked.", "In 97 random steps of this kind, searched with one potential, a second search with twice the tries found a path more than 0.1 eV lower, or one with no barrier, in 16, where barriers averaged 0.9 eV. Three slower ones hadn't ended, and neither search can find a mechanism that wasn't among its routes.", "On our structures, mostly of non-metals, VASP's single points repeated 133 of r²SCAN+rVV10's barriers to 0.008 eV on average (1% of their mean size), and 159 reaction energies to 0.012 eV (1%). A finer k-mesh moved such values by under 0.01 eV on average (under 1%), and by 0.17 eV at most.", "Energies are electronic ones, extrapolated to no smearing, with no zero-point, thermal or entropy terms and no spin–orbit coupling. They hold for this slab and coverage, and the slab's size wasn't varied for this case."], "doubts": ["Some of these results are doubtful; see the notes after them."], "reacting_bonds": {"site_and_mechanism": "with the molecule's B brought to a Ge atom bonded to three Ge, and its Cl to a Ge atom bonded to three Ge", "bonds_to_form": ["B73–Ge52", "Cl74–Ge53"], "bonds_to_break": ["B73–Cl74"]}, "outcome": "One saddle was found on the path.", "values": [{"quantity": "barrier", "definition": "The energy of the saddle less that of the path's start.", "eV": {"r²SCAN+rVV10": 0.0, "HSE06-D3(BJ)": 0.01, "rev-vdW-DF2": 0.0, "RPBE": -0.02}, "agreement": "The slab's 3 methods with dispersion span 0.01 eV.", "zero_point_term_to_add_eV": {"r²SCAN+rVV10": -0.01}}, {"quantity": "saddle's energy from the gas", "definition": "The energy of the saddle less that of the reactants apart. It's negative where the saddle lies below the gas's level.", "eV": {"r²SCAN+rVV10": -0.99, "HSE06-D3(BJ)": -1.07, "rev-vdW-DF2": -0.8, "RPBE": -0.06}, "agreement": "The slab's 3 methods with dispersion agree on the sign, and span 0.27 eV, or 27% of r²SCAN+rVV10's value. RPBE, without dispersion, has the same sign as r²SCAN+rVV10.", "zero_point_term_to_add_eV": {"r²SCAN+rVV10": 0.0}}, {"quantity": "reverse barrier", "definition": "The energy of the saddle less that of the path's end.", "eV": {"r²SCAN+rVV10": 0.33, "HSE06-D3(BJ)": 0.32, "rev-vdW-DF2": 0.22, "RPBE": 0.39}, "agreement": "The slab's 3 methods with dispersion span 0.11 eV, or 33% of r²SCAN+rVV10's value.", "zero_point_term_to_add_eV": {"r²SCAN+rVV10": -0.02}}, {"quantity": "adsorption energy", "definition": "The energy of the path's start less that of the reactants apart. It's negative where the gas binds. In that state Ge52–B73 and Ge53–Cl74 formed already, though none of the step's bonds has parted. Only places near the reacting sites were searched. In that state B73–Cl74 is already 20% longer than in the gas, so the molecule is partly split, and a whole one may bind far less.", "eV": {"r²SCAN+rVV10": -0.99, "HSE06-D3(BJ)": -1.08, "rev-vdW-DF2": -0.8, "RPBE": -0.03}, "agreement": "The slab's 3 methods with dispersion agree on the sign, and span 0.28 eV, or 28% of r²SCAN+rVV10's value.", "zero_point_term_to_add_eV": {"r²SCAN+rVV10": 0.0}}, {"quantity": "reaction energy", "definition": "The energy of the path's end less that of the reactants apart. It's negative where the step releases energy. The product is the minimum in which this path ends, and may not be the lowest.", "eV": {"r²SCAN+rVV10": -1.31, "HSE06-D3(BJ)": -1.39, "rev-vdW-DF2": -1.03, "RPBE": -0.45}, "agreement": "The slab's 3 methods with dispersion agree on the sign, and span 0.36 eV, or 27% of r²SCAN+rVV10's value. RPBE, without dispersion, has the same sign as r²SCAN+rVV10.", "zero_point_term_to_add_eV": {"r²SCAN+rVV10": 0.02}}, {"quantity": "reaction energy to the lowest product found", "definition": "The same equation's energy, to the lowest product of a separate search over sites and conformers, which a learned potential proposed and DFT relaxed. No path to that product was calculated. This case's series take this value. Its route or site, before it relaxed: with the molecule's B brought to a Ge atom bonded to three Ge, and its Cl to a Ge atom bonded to three Ge, across the bond between those. In it Ge50 is bonded to B73, Ge47, Ge42 and Ge53; Ge53 is bonded to Cl75, Ge45, Ge46 and Ge50; B73 is bonded to Cl76, Cl74 and Ge50; Cl75 is bonded to Ge53.", "eV": {"r²SCAN+rVV10": -1.49, "HSE06-D3(BJ)": -1.57, "rev-vdW-DF2": -1.16, "RPBE": -0.6}, "agreement": "The slab's 3 methods with dispersion agree on the sign, and span 0.41 eV, or 28% of r²SCAN+rVV10's value. RPBE, without dispersion, has the same sign as r²SCAN+rVV10."}], "rate_constants": {"about": "log₁₀ of rates in s⁻¹ over one saddle at one site, by harmonic transition-state theory. Each takes its method's energies, and r²SCAN+rVV10's quantum vibrations of the atoms that the zero-point terms cover, with those under 50 cm⁻¹ raised to that. The spread is that of the methods with dispersion. It isn't the whole error, since tunnelling, other paths, anharmonic motion and the other atoms' entropy are left out. None is given where a barrier is too low for the theory, or from a molecule that the method binds by under 3kT. They haven't been checked against measurements, and aren't rates of growth or etching.", "tables": [{"of": "Backwards from the path's end over the saddle.", "rates": [{"celsius": 100, "log10_per_second": {"r²SCAN+rVV10": 7.9, "HSE06-D3(BJ)": 7.9, "rev-vdW-DF2": 9.3, "RPBE": 7.0}, "spread_in_decades": 1.4}, {"celsius": 200, "log10_per_second": {"r²SCAN+rVV10": 8.7, "HSE06-D3(BJ)": 8.8, "rev-vdW-DF2": 9.9, "RPBE": 8.1}, "spread_in_decades": 1.2}, {"celsius": 300, "log10_per_second": {"r²SCAN+rVV10": 9.3, "HSE06-D3(BJ)": 9.4, "rev-vdW-DF2": 10.2, "RPBE": 8.8}, "spread_in_decades": 0.9}, {"celsius": 400, "log10_per_second": {"r²SCAN+rVV10": 9.7, "HSE06-D3(BJ)": 9.8, "rev-vdW-DF2": 10.5, "RPBE": 9.3}, "spread_in_decades": 0.8}]}]}, "notes": ["In the potential, 3 of the 27 paths that were found reached the product with no saddle."], "states": {"about": "All of these are r²SCAN+rVV10's, unless a key names another method. An atom's number is its place in the cell, and a bonded neighbour is any atom within about 1.3 times the sum of the covalent radii, which at a saddle can be a mere contact. Energies count from the surface before the step, with any arriving gas far away. An imaginary wavenumber is from DFT's curvature along a direction that the optimiser's model gave, so its size is a lower limit. Bader's charges are left out where their basins were doubtful, and on a slab with covalent bonds between like atoms, where their signs can mislead. Löwdin's are on another scale, and are too positive by the electrons that their orbitals miss, as their mean shows. A slab's gap and edges are those of the whole thin slab at its k-points, surface states and underside included, so they aren't the material's own. Those points omit Γ, so they can overstate even the slab's gap, and serve only to compare states. Where a molecule has no bound empty level, its LUMO is a state of its box. The dipole is the whole cell's, and is positive where its positive end is on top.", "in_order": [{"state": "the surface before the step", "is": "a minimum", "bonded_neighbours_Å": {"Ge52": "Ge44 2.53, Ge45 2.53, Ge49 2.53", "Ge53": "Ge46 2.44, Ge45 2.44, Ge50 2.53"}, "loewdin_charges_e": {"Ge52": -0.09, "Ge53": 0.2, "mean of all atoms": 0.03}, "gap_eV": {"r²SCAN+rVV10": 0.42, "HSE06-D3(BJ)": 0.76}, "band_edges_from_the_vacuum_eV": {"r²SCAN+rVV10": {"highest_filled": -5.0, "lowest_empty": -4.58}, "HSE06-D3(BJ)": {"highest_filled": -5.1, "lowest_empty": -4.34}}, "dipole_e_Å": -0.15}, {"state": "the arriving gas", "is": "a molecule of BCl₃", "lengths_Å": {"B73–Cl74": 1.74}, "bonded_neighbours_Å": {"B73": "Cl74 1.74, Cl75 1.74, Cl76 1.74", "Cl74": "B73 1.74"}, "loewdin_charges_e": {"B73": 0.2, "Cl74": 0.01, "mean of all atoms": 0.06}, "homo_lumo_gap_eV": {"r²SCAN+rVV10": 5.6, "HSE06-D3(BJ)": 6.52}}, {"state": "the path's start", "is": "a minimum", "energy_eV": -0.99, "lengths_Å": {"B73–Ge52": 2.11, "Cl74–Ge53": 2.46, "B73–Cl74": 2.09}, "bonded_neighbours_Å": {"Ge52": "B73 2.11, Ge45 2.43, Ge44 2.47, Ge49 2.50", "Ge53": "Ge45 2.44, Ge46 2.51, Ge50 2.57, Cl74 2.46", "B73": "Cl75 1.79, Cl76 1.82, Cl74 2.09, Ge52 2.11", "Cl74": "B73 2.09, Ge53 2.46"}, "loewdin_charges_e": {"Ge52": 0.14, "Ge53": 0.23, "B73": -0.02, "Cl74": -0.06, "mean of all atoms": 0.03}, "gap_eV": {"r²SCAN+rVV10": 0.54, "HSE06-D3(BJ)": 0.89}, "dipole_e_Å": -0.54}, {"state": "the saddle", "is": "a saddle", "energy_eV": -0.99, "lengths_Å": {"B73–Ge52": 2.11, "Cl74–Ge53": 2.42, "B73–Cl74": 2.16}, "angles_deg": {"Cl74–B73–Ge52": 106, "B73–Cl74–Ge53": 114}, "imaginary_wavenumber_per_cm": 50, "bonded_neighbours_Å": {"Ge52": "B73 2.11, Ge45 2.43, Ge44 2.47, Ge49 2.51", "Ge53": "Cl74 2.42, Ge45 2.44, Ge46 2.51, Ge50 2.58", "B73": "Cl75 1.78, Cl76 1.81, Cl74 2.16, Ge52 2.11", "Cl74": "B73 2.16, Ge53 2.42"}, "loewdin_charges_e": {"Ge52": 0.14, "Ge53": 0.23, "B73": -0.02, "Cl74": -0.09, "mean of all atoms": 0.03}, "gap_eV": {"r²SCAN+rVV10": 0.53, "HSE06-D3(BJ)": 0.89}, "dipole_e_Å": -0.52}, {"state": "the path's end", "is": "a minimum", "energy_eV": -1.31, "lengths_Å": {"B73–Ge52": 2.05, "Cl74–Ge53": 2.21, "B73–Cl74": 3.77}, "bonded_neighbours_Å": {"Ge52": "B73 2.05, Ge44 2.45, Ge45 2.46, Ge49 2.50", "Ge53": "Cl74 2.21, Ge45 2.46, Ge46 2.47, Ge50 2.59", "B73": "Cl75 1.74, Cl76 1.75, Ge52 2.05", "Cl74": "Ge53 2.21"}, "loewdin_charges_e": {"Ge52": 0.11, "Ge53": 0.28, "B73": 0.03, "Cl74": -0.29, "mean of all atoms": 0.03}, "gap_eV": {"r²SCAN+rVV10": 0.51, "HSE06-D3(BJ)": 0.86}, "dipole_e_Å": -0.37}]}, "structures": {"about": "Positions in Å of the reacting groups and the atoms that hold them, with the vacuum along +z. The slab is periodic in its plane, so two bonded atoms may be printed a cell apart. The minima and saddles are r²SCAN+rVV10's.", "the path's start": "Ge44 7.11 1.48 14.09; Ge45 9.80 4.30 13.78; Ge46 12.71 7.16 14.17; Ge49 6.27 5.06 14.83; Ge50 8.87 8.03 15.72; Ge52 8.10 3.40 15.28; Ge53 10.58 6.21 15.08; B73 9.18 3.27 17.09; Cl74 10.41 4.95 17.18; Cl75 8.22 3.32 18.59; Cl76 10.32 1.86 16.92", "the saddle": "Ge44 7.11 1.48 14.09; Ge45 9.80 4.31 13.79; Ge46 12.72 7.16 14.17; Ge49 6.27 5.06 14.84; Ge50 8.87 8.03 15.72; Ge52 8.10 3.41 15.27; Ge53 10.59 6.21 15.10; B73 9.14 3.26 17.10; Cl74 10.50 4.94 17.15; Cl75 8.20 3.44 18.60; Cl76 10.25 1.82 17.00", "the path's end": "Ge44 7.05 1.44 13.98; Ge45 9.87 4.32 13.96; Ge46 12.70 7.19 14.08; Ge49 6.23 5.09 14.82; Ge50 8.92 8.03 15.74; Ge52 7.98 3.35 15.20; Ge53 10.73 6.24 15.22; B73 8.48 2.97 17.15; Cl74 11.37 5.39 17.16; Cl75 7.86 3.94 18.45; Cl76 9.55 1.63 17.48"}, "notes_on_the_results": {"doubts": ["One of the potential's lowest adsorbed complexes reacted as DFT relaxed it, by this step or another, so there may be a way with no barrier, or a deeper well before the saddle."]}, "run_times": ["search for the step's paths with the learned potential PET-MAD and D3(BJ) (76 atoms): 2,404 s on 16 vCPUs (AMD EPYC).", "first guesses at the step's saddles with the learned potential PET-MAD and D3(BJ) (76 atoms): 228 s on 16 vCPUs (AMD EPYC).", "searches for saddles and their ends with a learned potential, and not DFT, 3 runs (76 atoms): 11 to 119 s each on one shared H100.", "turning groups about their bonds, with no energies: 2 s on 4 vCPUs (AMD EPYC).", "relaxations with a learned potential, and not DFT, 2 runs (76 atoms): 32 to 52 s each on one shared H100.", "checks of the proposed structures with the learned potential PET-MAD and D3(BJ), 2 runs (76 atoms): 12 to 120 s each on 8 vCPUs (AMD EPYC, Intel Xeon).", "r²SCAN+rVV10 relaxation in our DFT code, with the learned potential PET-MAD choosing the steps, 9 runs (72 to 76 atoms): 51 to 764 s each on 16 vCPUs (AMD EPYC, Intel Xeon).", "r²SCAN+rVV10 single point in our DFT code, with a search for lower electronic states, 12 runs (72 to 76 atoms): 140 to 640 s each on 16 vCPUs (AMD EPYC, Intel Xeon).", "r²SCAN+rVV10 relaxation of a molecule in our DFT code, with the learned potential PET-MAD choosing the steps (4 atoms): 14 s on 8 vCPUs (AMD EPYC).", "r²SCAN+rVV10 single point of a molecule in our DFT code, with a search for lower electronic states (4 atoms): 14 s on 8 vCPUs (AMD EPYC).", "r²SCAN+rVV10 search for saddles and their ends in our DFT code, with the learned potential PET-MAD choosing the steps (76 atoms): 1,927 s on 16 vCPUs (Intel Xeon).", "search for the lowest product with the learned potential PET-MAD and D3(BJ) (76 atoms): 197 s on 16 vCPUs (AMD EPYC).", "rev-vdW-DF2 single point in our DFT code, with a search for lower electronic states, 2 runs (72 to 76 atoms): 82 to 176 s each on 16 vCPUs (AMD EPYC, Intel Xeon).", "RPBE single point in our DFT code, with a search for lower electronic states, 2 runs (72 to 76 atoms): 85 to 336 s each on 16 vCPUs (AMD EPYC, Intel Xeon).", "HSE06-D3(BJ) single point in our DFT code, with a search for lower electronic states (76 atoms): 740 s on 16 vCPUs (AMD EPYC).", "rev-vdW-DF2 single point of a molecule in our DFT code, with a search for lower electronic states (4 atoms): 19 s on 8 vCPUs (AMD EPYC).", "RPBE single point of a molecule in our DFT code, with a search for lower electronic states (4 atoms): 11 s on 8 vCPUs (AMD EPYC).", "HSE06-D3(BJ) single point of a molecule in our DFT code, with a search for lower electronic states (4 atoms): 17 s on 8 vCPUs (AMD EPYC).", "HSE06-D3(BJ) single point in our DFT code, with a search for lower electronic states (72 atoms): 24 s on one H200.", "rev-vdW-DF2 single points on 3 structures in our DFT code, with a search for lower electronic states (76 atoms): 447 s on 16 vCPUs (Intel Xeon).", "RPBE single points on 3 structures in our DFT code, with a search for lower electronic states (76 atoms): 895 s on 16 vCPUs (Intel Xeon).", "HSE06-D3(BJ) single points on 3 structures in our DFT code, with a search for lower electronic states (76 atoms): 2,605 s on 16 vCPUs (AMD EPYC).", "r²SCAN+rVV10 force constants by finite differences in our DFT code, 4 runs (72 to 76 atoms): 548 to 1,782 s each on 16 vCPUs (AMD EPYC, Intel Xeon).", "r²SCAN+rVV10 force constants by finite differences in our DFT code (4 atoms): 71 s on 8 vCPUs (AMD EPYC)."]}